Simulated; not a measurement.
{"step": "Nb(CH3O)4* → Nb(CH3O)3* + CH3O*", "face": "NbSi₂(10-12)", "about": "Part of a network of reactions for the thermal atomic layer deposition of NbSi2 on itself. The slab was cut from the crystal at rev-vdW-DF2's lattice (a = 4.810, c = 6.607 Å), and is 7.6 Å thick, with its lowest 52% of atoms held and Si outermost. In rev-vdW-DF2 it had the lowest surface energy, by only 1 to 3%, of 24 endings of 6 low-index faces that aren't polar, each in its smallest cell, at chemical potentials midway between those of the film's equilibria with its two neighbouring solids. In rev-vdW-DF2's tests of this slab with Cl, CO and an adatom, a finer k-mesh than the energies' moved an energy of adsorption by up to 0.006 eV (0.5%), a wider cell (where the site was the same) by 0.01 eV (1.0%), and more held layers by 0.03 eV (2.5%), where the percentages are of those energies' mean size.", "method": "Plane-wave PAW DFT in our DFT code. rev-vdW-DF2 made the structures and vibrations, from starts that learned potentials proposed, and r²SCAN+rVV10, optB88-vdW and RPBE are single points on those structures. optB88-vdW is close kin to rev-vdW-DF2, so their agreement shows little, and RPBE has no dispersion, so it binds large fragments too weakly. A star marks what is adsorbed. Each fragment is alone in its cell on a clean face, where a film that grows is crowded and rough. Energies are electronic, with no zero-point energy unless they say so. The slab is Nb27Si60, with its lowest 45 atoms held, in a cell of 1.53 nm² by 25 Å, with a dipole correction. Its k-mesh is 2×2 shifted for structures and 3×3 shifted for energies, which are extrapolated from a Gaussian smearing of 0.2 eV. Each energy had a search for lower electronic states. rev-vdW-DF2's also tested for a magnet, and the other methods have spin only where it found one. Wavenumbers are with the slab held still, so by the reduced mass the stretch of a bond to one of its atoms is too low, by up to about half where that atom is much the lighter. Reactants and products are each at their lowest found, and apart, from runs that aren't among those timed here. Atoms count as bonded within 1.22 times the sum of their covalent radii plus 0.1 Å, and hollows of different stacking aren't told apart.", "search": "The learned potential PET-MAD began 18 scans and 40 guesses with the bonds half made, and refined the lowest, which it also tried at 24 other places. Another learned potential climbed from 32 copies of the lowest tops. A second search began from a low pose of Nb(CH3O)4* that DFT had relaxed. DFT tried 6 of the lowest paths, and a lower one may exist. Moves between sites and conformers are taken to be faster than the step. One calculator jumped between all these structures, which is the likely cause of any warning on its trajectory's energy.", "known_errors": ["Against 15 barriers of small molecules on Ru, Rh, Ir and NiAl, derived from measurements (three are those of functionals that match molecular beams, one of them RPBE), the mean absolute error was 0.41 eV (46% of the mean size) in rev-vdW-DF2, 0.50 (55%) in r²SCAN+rVV10, 0.35 (39%) in optB88-vdW and 0.16 (18%) in RPBE. On average rev-vdW-DF2 put the 7 from the gas 0.56 eV (77%) too low, the 5 splittings on the surface 0.29 eV (31%) too low and the 3 recombinations 0.28 eV (22%) too high. In rev-vdW-DF2, 29 differences between them of over 0.2 eV (0.87 on average) were 58% off, and 86% had the right sign. So rev-vdW-DF2 missed our pass mark (0.2 eV and 25%, with differences under 50% off and 85% right in sign). RPBE met it. Trends between faces are barely tested. No measured case had a halogen, a precursor or a large ligand, or was on Mo or a silicide.", "In all 26 whole reactions that were checked against tabulated enthalpies (of metal halides, carbonyls and RuO₄), all four methods put the way from the gaseous precursor to the film too far uphill, by a mean 1.6 to 1.9 eV a molecule (47% to 57% of the mean size). Their spread doesn't show this error, and how it's shared among the steps is unknown.", "A random 162 steps were searched again on PET-MAD alone, about three times as hard and from another seed. In rev-vdW-DF2 its top was over 0.1 eV lower (about 14% of a typical barrier) in 24, and that much higher in 11. Only 10 of the lower ones were converged saddles that lead to the products, and those were at most 0.5 eV lower.", "As a test of the program alone, VASP made r²SCAN+rVV10 single points on the same structures for 1099 steps of smaller fragments without spin. Its barriers differed from our DFT code's by a mean 0.004 eV (0.6% of their mean size), and by at most 0.03."], "outcome": "In DFT a rough band between a minimum of the reactants and one of the products showed no saddle above both, so the top is the highest minimum on it.", "top_above_the_reactants_eV": {"rev-vdW-DF2": 0.02, "r²SCAN+rVV10": 0.03, "optB88-vdW": 0.02, "RPBE": -0.07, "range": "0.10 eV, of values near zero (0.01 eV without RPBE)"}, "reaction_energy_eV": {"rev-vdW-DF2": -0.45, "r²SCAN+rVV10": -0.45, "optB88-vdW": -0.41, "RPBE": -0.51, "range": "0.10 eV, 22% of their mean size (0.04 eV without RPBE)", "signs": "agree"}, "rates": {"about": "By transition-state theory, at kT/h over the highest in free energy of the top and the two sides, with no tunnelling, diffusion or count of equivalent paths. Where two fragments meet, a constant is per site, and is to be multiplied by both coverages. The adsorbate's atoms vibrate harmonically on a rigid slab, with imaginary modes and those under 50 cm⁻¹ raised to that, which understates the entropy of what is loosely bound.", "°C": [200, 300, 400], "forward": "In every method its free energy only falls, so it's at the theory's ceiling of kT/h, about 1e13 per s.", "backward": {"rev-vdW-DF2_zero_point_change_to_the_top_eV": 0.01, "rev-vdW-DF2_prefactor_over_the_top_at_300_°C_per_s": "2.8e+12", "log10_rate_constant_per_s": {"rev-vdW-DF2": [6.9, 7.8, 8.5], "r²SCAN+rVV10": [6.9, 7.8, 8.4], "optB88-vdW": [7.3, 8.2, 8.8], "RPBE": [6.3, 7.3, 8.0], "range": [1.0, 0.9, 0.8], "range_without_RPBE": [0.4, 0.4, 0.4]}}}, "in_rev-vdW-DF2": {"apart": {"Nb(CH3O)4*": "Nb to 2 Nb and 5 Si; O to 1 Si (×2); O to 1 Nb", "Nb(CH3O)3*": "Nb to 2 Nb and 5 Si; O to 1 Nb; O to 1 Si", "CH3O*": "O to 1 Nb and 1 Si"}, "along_the_path": {"before": {"eV_against_the_top_on_the_structures_mesh": -0.02, "parting_Nb1–O21_Å": 2.52, "bonded": "Nb to 2 Nb and 5 Si; O to 1 Si (×2); O to 1 Nb"}, "top": {"eV_against_the_top_on_the_structures_mesh": 0.0, "parting_Nb1–O21_Å": 3.02, "bonded": "Nb to 2 Nb and 5 Si; O to 1 Si (×2); O to 1 Nb"}, "after": {"eV_against_the_top_on_the_structures_mesh": 0.0, "parting_Nb1–O21_Å": 3.02, "bonded": "Nb to 2 Nb and 5 Si; O to 1 Si (×2); O to 1 Nb"}}, "at_the_top": {"bonds_to_the_slab_Å": {"Nb1–Si(s)": [2.6, 2.7, 2.88, 2.91, 3.07], "Nb1–Nb(s)": [3.0, 3.39], "O6–Si(s)": [1.71], "O11–Nb(s)": [2.14], "O21–Si(s)": [1.68]}, "own_bonds_Å": {"Nb1–O6": 2.47, "C2–O6": 1.44, "Nb1–O11": 2.14, "C7–O11": 1.43, "Nb1–O16": 1.93, "C12–O16": 1.41, "C17–O21": 1.43}, "bader_charge_e": -1.2, "bader_charges_e": {"Nb1": 1.54, "C2": 0.45, "O6": -1.33, "C7": 0.47, "O11": -1.13, "C12": 0.53, "O16": -1.08, "C17": 0.49, "O21": -1.33}, "work_function_eV": {"clean": 4.98, "with_it": 4.18}, "d_band_centre_of_the_bonded_atoms_when_clean_eV": 0.64, "largest_move_of_a_slab_atom_Å": 0.4, "wavenumbers_cm-1": "43 71 84 97 109 111 122 127 136 139 150 154 165 172 190 208 234 246 256 260 264 272 376 409 494 515 532 973 997 1016 1070 1115 1123 1125 1126 1134 1135 1136 1144 1399 1403 1408 1413 1414 1423 1425 1429 1432 1435 1440 1450 2877 2895 2899 2910 2952 2956 2960 2977 2994 3009 3010 3052", "structure_Å": "Nb1 0.00 0.00 1.14; C2 3.13 -0.28 2.47; H3 2.69 -0.32 3.47; H4 4.16 0.11 2.53; H5 3.15 -1.29 2.02; O6 2.33 0.62 1.68; C7 -2.93 0.02 2.41; H8 -3.72 -0.70 2.67; H9 -2.41 0.34 3.33; H10 -3.39 0.90 1.93; O11 -2.01 -0.62 1.53; C12 -0.30 -0.90 4.15; H13 -0.70 -0.20 4.89; H14 -1.10 -1.59 3.83; H15 0.50 -1.49 4.63; O16 0.23 -0.20 3.05; C17 0.47 -3.93 2.39; H18 1.54 -3.75 2.20; H19 0.21 -4.94 2.02; H20 0.27 -3.88 3.47; O21 -0.34 -2.93 1.76; Si(s) 0.00 0.13 -1.56; Nb(s) -2.31 -0.84 -0.58; Nb(s) 0.80 2.68 -0.78; Si(s) 1.78 -1.41 -0.63; Si(s) -0.44 -2.68 0.10; Si(s) 2.65 1.13 0.08; Si(s) -1.54 1.77 0.02"}}, "notes": ["Another path has a saddle in rev-vdW-DF2, at +0.62 eV from this top.", "In RPBE the top lies below the reactants or the products, so the barrier is only the rise to the higher of those."], "run_times": ["a search for a fragment's poses with the learned potential PET-MAD (108 atoms): 936 s on 16 vCPUs (AMD EPYC).", "a search for a step's saddles with the learned potential PET-MAD, 2 runs (108 atoms): 1,236 to 2,589 s each on 16 vCPUs (AMD EPYC).", "rev-vdW-DF2 search for a saddle and its ends in our DFT code, with the learned potential PET-MAD choosing the steps, 3 runs (108 atoms): 503 to 2,087 s each on 16 vCPUs (AMD EPYC, Intel Xeon).", "rev-vdW-DF2 relaxation of a slab in our DFT code (87 atoms): 33 s on 16 vCPUs (AMD EPYC).", "rev-vdW-DF2 single point on a slab in our DFT code, with a search for lower electronic states, 3 runs (87 to 108 atoms): 16 to 269 s each on 16 vCPUs (AMD EPYC).", "r²SCAN+rVV10 single point on a slab in our DFT code, with a search for lower electronic states, 2 runs (87 to 108 atoms): 89 to 137 s each on 16 vCPUs (AMD EPYC).", "optB88-vdW single point on a slab in our DFT code, with a search for lower electronic states, 2 runs (87 to 108 atoms): 48 to 196 s each on 16 vCPUs (AMD EPYC, Intel Xeon).", "RPBE single point on a slab in our DFT code, with a search for lower electronic states, 2 runs (87 to 108 atoms): 24 to 43 s each on 16 vCPUs (AMD EPYC).", "searches for saddles and their ends with a learned potential, and not DFT (108 atoms): 35 s on one shared H100.", "rev-vdW-DF2 force constants of an adsorbate by finite differences in our DFT code, 4 runs (108 atoms): 596 to 1,464 s each on 16 vCPUs (AMD EPYC, Intel Xeon)."]}